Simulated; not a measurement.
{"formula": "Ta3WSeS7", "space_group": "R3m", "property": "magnetic moments under pressure", "method": {"name": "r²SCAN+rVV10, from cells of slightly less and more volume with the shape and atoms relaxed, at 0 K", "program": "dft", "known_error": "In our tests of r²SCAN on three strongly magnetic metals, the net moment's fall with pressure was within 12% of the measured one in two of them, but three times too small in YFe₂, and in 29 crystals whose d ln m/d ln V was 1 or more, another meta-GGA found no magnetic order in half, and typically differed by a factor of two in the rest."}, "notes": ["Its molecules, chains or layers are only weakly bound to one another, so the modulus, and any slope per GPa, is rough.", "The values leave out spin–orbit coupling."], "caution": "The crystal's structure or ground state is in some doubt; see the notes after the results.", "values": {"log_moment_slope_with_log_volume": 1.8, "hydrostatic_bulk_modulus_GPa": 39.2}, "structure": {"cell": {"a": 3.305, "c": 74.24}, "sites": [["Ta", "3a", 0, 0, 0], ["Ta", "3a", 0, 0, 0.2503], ["Ta", "3a", 0, 0, 0.5007], ["W", "3a", 0, 0, 0.7483], ["Se", "3a", 0, 0, 0.4376], ["S", "3a", 0, 0, 0.1463], ["S", "3a", 0, 0, 0.1884], ["S", "3a", 0, 0, 0.3948], ["S", "3a", 0, 0, 0.6456], ["S", "3a", 0, 0, 0.6877], ["S", "3a", 0, 0, 0.8959], ["S", "3a", 0, 0, 0.938]], "relaxed_in": "r²SCAN+rVV10", "starting_structure": "a calculated one, made by putting other elements into a structure from the Materials Project or the Crystallography Open Database and relaxing it with the learned potential PET-OMat"}, "ground_state": {"method": "r²SCAN+rVV10", "program": "dft", "energy_above_hull_meV_per_atom": 13, "magnetic_order": "ferromagnetic", "kind_of_order_is_decided_in_this_method": false}, "notes_on_the_results": {"notes": ["With 2% less and more volume (steps of 0.02 in ln V), and the shape and atoms relaxed, in the same magnetic order, the pressure changes by +0.88 and −0.69 GPa, which is a bulk modulus of 39.2 GPa. Each 1% of volume changes a by 0.11% and c by 0.78%.", "The integral of the spin density's size, which is 0.17 μB per atom, changes by −4.34% when squeezed and by +2.88% when stretched, so d ln m/d ln V is 1.80. The net moment changes by −0.083 and +0.054 μB per formula unit.", "The remaining notes are on the crystal's structure and ground state.", "The crystal's relaxation moved far from the starting structure.", "The magnetic order is undecided, since the lowest states are too close to rank with confidence. DFT often gives a metal weak moments that the real one lacks, so this one's may not be real."]}, "run_times": {"this_property": ["r²SCAN+rVV10 relaxation in a fixed cell, 5 runs (12 atoms, 484 k-points, spin-polarised): from 80 s (1 step) to 1.9 min (3 steps) on 16 vCPUs (Intel Xeon), summing to 7.8 min."]}}